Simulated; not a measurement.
{"formula": "ZnBeSi2N4", "space_group": "I-4", "property": "electronic permittivity and Born charges", "method": {"name": "HSE06 perturbation theory, with the ions held, on the structure from r²SCAN", "program": "dft", "known_error": "In our tests of HSE06 on 19 crystals without moments, the electronic permittivity was typically 2% from the measured one, and at worst 35% too low."}, "notes": ["The indices and the reflectance, at normal incidence, hold well below the gap and above the vibrations, and the polarisability is by Clausius and Mossotti's relation. A single permittivity is a mean over directions, and the single index and the reflectance follow from the mean electronic permittivity. The principal indices are listed lowest first, and the birefringence is their spread.", "Tensors have x along a and y in the plane of a and b, and a Born tensor is that of the atom at its site's listed position, with a row for each direction of the field. An element's sites are numbered in the structure's order.", "The structure's stability wasn't tested in HSE06.", "The remaining notes are on the crystal's structure and ground state.", "The gap in r²SCAN is typically 20 to 30% too narrow, by our tests."], "structure": {"cell": {"a": 4.24, "c": 8.256}, "sites": [["Zn", "2a", 0, 0, 0], ["Be", "2c", 0, 0.5, 0.25], ["Si", "2b", 0, 0, 0.5], ["Si", "2d", 0, 0.5, 0.75], ["N", "8g", 0.219, 0.2311, 0.6336]], "relaxed_in": "r²SCAN", "starting_structure": "a calculated one from the Open Quantum Materials Database"}, "values": {"electronic_permittivity": 4.49, "refractive_index": 2.12, "principal_refractive_indices": [2.118, 2.119, 2.119], "birefringence": 0.001, "reflectance_below_the_gap": 0.129, "electronic_polarisability_Å3_per_formula_unit": 9.52, "electronic_permittivity_tensor": [[4.49, 0, 0], [0, 4.49, 0], [0, 0, 4.48]], "born_charges_e": [{"site": "Zn", "mean": 1.77, "tensor": [[1.8, 0.06, 0], [-0.06, 1.8, 0], [0, 0, 1.71]]}, {"site": "Be", "mean": 1.88, "tensor": [[1.97, -0.02, 0], [0.02, 1.97, 0], [0, 0, 1.71]]}, {"site": "Si1", "mean": 3.19, "tensor": [[3.12, -0.16, 0], [0.16, 3.12, 0], [0, 0, 3.32]]}, {"site": "Si2", "mean": 3.23, "tensor": [[3.15, 0.02, 0], [-0.02, 3.15, 0], [0, 0, 3.38]]}, {"site": "N", "mean": -2.51, "tensor": [[-2.44, 0.06, -0.03], [0.01, -2.57, -0.36], [-0.01, -0.33, -2.53]]}]}, "ground_state": {"method": "r²SCAN", "program": "dft", "energy_above_hull_meV_per_atom": 51, "magnetic_order": "none"}, "notes_on_the_results": {"notes": ["The field's first k-mesh was too coarse, so HSE06's response is from a finer one."]}, "run_times": {"this_property": ["HSE06 single point (8 atoms, 32 k-points): 6 s on 16 vCPUs (AMD EPYC).", "HSE06 DFPT permittivity and Born charges with their ground state (8 atoms, 32 k-points): 69 s on 16 vCPUs (AMD EPYC).", "HSE06 DFPT permittivity and Born charges with their ground state (8 atoms, 128 k-points, 256-point k-mesh for the field's response in a reduced basis, 1,920-point k-mesh for the sum of the electric susceptibility, 3×3×3 k-mesh for the exact exchange in that response): 8.2 min on 32 vCPUs (AMD EPYC).", "Together these used 4.7 vCPU-hours."]}}